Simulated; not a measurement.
{"subject": "Segregation of B as an interstitial to the metastable form of the coincidence interface of Al-terminated θ-CuAl2(001) with Ta-terminated WC-type TaN(0001)", "series": ["Guests as interstitials at the metastable form of the coincidence interface of Al-terminated θ-CuAl2(001) with Ta-terminated WC-type TaN(0001), in which the guest changes", "B as an interstitial at the interfaces of CuAl2 (θ phase), in which the other material or the faces that meet changes"], "method": "Plane-wave PAW r²SCAN, at a cutoff of 510 eV, with no spin–orbit coupling, zero-point energy or entropy. The periodic cell has 198 sites and one guest for every 1.08 nm² of the interface, 8.5 Å from its images. Its size is fixed, and its second interface, whose atoms are held, is 13.0 Å away across the CuAl2. The learned potential PET-MAD proposed forms at the interface from 66 starts. r²SCAN relaxed 6 of those forms, mostly the likeliest to be lowest. The perfect crystal, in a cell of 96 sites, was searched likewise. The potential also started the guest on the host's sites, with that atom pushed into a hole or onto the face, and in further holes. Forms that DFT found lower from those are included. Throughout, the perfect crystal included, the guest is an added atom. It may prefer another sort of site, which isn't compared here. A guest beside a vacancy wasn't tried, and a large one may lie lower there. Nor was it tried on the sites of the TaN or inside that, where it may lie lower. Relaxations ran to 0.015 eV/Å, looser than the program's default, on 4 k-points with a Gaussian smearing of 0.25 eV. Each energy is a single point on 22 k-points, at a smearing of 0.15 eV, with a search for lower electronic states, extrapolated to no smearing. In those the program solves a few k-points and interpolates to the rest, which isn't its default, and the search's trials take a coarser mesh. The other cells' meshes are about as dense. The other methods are such single points on r²SCAN's lowest structures, scaled to their own volume of CuAl2: PBEsol (480 eV, lengths × 1.0011) and RPBE (480 eV, lengths × 1.0199). Neighbours are an element's atoms up to 1.25 times as far as its nearest. A Bader charge is left out where the program warned that the basins are ill-defined. A segregation energy is a form's energy less that of the guest's lowest form in the perfect crystal, so a negative one means that the interface binds it. Whether the guest would dissolve or precipitate isn't tested.", "known_errors": "In our tests on 6 cases at interfaces, twice the area moved the lowest segregation energy by 0.04 eV on average (8% of the mean size, and at most 0.11 eV), and the change in the work of separation by 0.07 eV on average (8% of the mean size, and at most 0.18 eV). Harder searches on other potentials found a form over 0.05 eV lower, in the bulk or at the interface, in none of 20 random cases, and on the faces in 4 of 20. None of those tests had a compound wire or SiO2. An added guest in a conducting compound has many forms. ", "lab_check": "Too few measurements could be compared to pass or fail our segregation energies at interfaces. Against the only one, a loosely measured enthalpy at Al's interface with Al₂O₃, r²SCAN bound the guest too weakly, by 57% of the measured size.", "clean_interface": {"method": "r²SCAN", "surface_cells_of_wire_and_partner": [3, 15], "angle_between_their_shortest_lattice_vectors_deg": 15.0, "wire_strain_percent": 0, "partner_principal_strains_percent": [0.1, -3.7], "wire_thickness_A": 13.0, "partner_thickness_A": 11.0, "wire_atoms_in_a_full_layer": 18, "wire_atoms_added_at_the_interface": 3, "wires_outer_layers": [{"atoms": 15, "spacing_from_the_partners_first_layer_A": 2.29}], "pairs_across_the_interface": {"Al-N": {"shortest_A": 3.72}, "Al-Ta": {"shortest_A": 2.7, "within_3.49_A": {"pairs_per_nm2": 38.9, "mean_A": 2.84}}, "Cu-N": {"shortest_A": 3.61}, "Cu-Ta": {"shortest_A": 2.63, "within_3.62_A": {"pairs_per_nm2": 2.8, "mean_A": 2.74}}}, "work_of_separation_J_m2": 3.94, "parted_face": "The faces keep the interface's own arrangement or number of atoms, so they aren't both perfect.", "work_of_adhesion_against_a_perfect_face_J_m2": 3.65, "work_of_parting_one_layer_within_the_wire_J_m2": 2.19, "found_by": "learned potentials' searches over translations and the number of the wire's formula units, with the lowest forms relaxed in r²SCAN. The orientation and termination were chosen, and the interface was kept sharp."}, "doubts": ["Some of these results are doubtful; see the notes after them."], "in_the_perfect_crystal": [{"form": "interstitial", "r²SCAN": {"nearest_site_of_the_clean_cell_A": 1.43, "guest_to_neighbours_A": {"Al": [2.01, 2.11, 2.11, 2.31, 2.38], "Cu": [2.34, 2.34]}, "guest_Voronoi_volume_A3": 10.2, "largest_move_of_the_host_A": 0.59, "guest_Bader_charge_e": -2.77}}, {"form": "interstitial", "r²SCAN": {"nearest_site_of_the_clean_cell_A": 1.49, "guest_to_neighbours_A": {"Al": [2.07, 2.12, 2.12, 2.44, 2.44], "Cu": [2.44, 2.44, 2.45, 2.45]}, "guest_Voronoi_volume_A3": 9.8, "largest_move_of_the_host_A": 0.58, "guest_Bader_charge_e": -2.59, "above_the_lowest_eV": 0.23}}], "at_the_interface": [{"form": "near a site of Cu, whose atom it has pushed into a hole, 0.6 Å from the plane", "such_places_per_nm2": 0.93, "r²SCAN": {"site_without_the_guest": {"neighbours": "1 Cu at a mean 2.37 Å, 6 Al at a mean 2.76 Å and 3 Ta at a mean 2.74 Å", "Voronoi_volume_A3": 14.9}, "guest_to_the_pushed_atom_A": 2.07, "guest_off_that_site_A": 0.76, "guest_to_neighbours_A": {"Cu": [2.07, 2.24], "Al": [2.3, 2.36, 2.56, 2.59], "Ta": [2.33, 2.35, 2.65]}, "guest_Voronoi_volume_A3": 10.6, "largest_move_of_the_host_but_for_the_pushed_atom_A": 0.5, "segregation_energy_eV": -1.38}}, {"form": "interstitial, 0.7 Å from the plane", "such_places_per_nm2": 0.93, "r²SCAN": {"nearest_site_of_the_clean_cell_A": 1.61, "guest_to_neighbours_A": {"Al": [2.14, 2.16, 2.18], "Cu": [2.17], "Ta": [2.28, 2.37, 2.58]}, "guest_Voronoi_volume_A3": 10.6, "largest_move_of_the_host_A": 0.67, "guest_Bader_charge_e": -2.49, "segregation_energy_eV": -0.59}}, {"form": "interstitial, 2.8 Å from the plane", "such_places_per_nm2": 0.93, "r²SCAN": {"nearest_site_of_the_clean_cell_A": 2.0, "guest_to_neighbours_A": {"Cu": [2.21, 2.24, 2.26], "Al": [2.24, 2.25, 2.28, 2.29, 2.33]}, "guest_Voronoi_volume_A3": 10.1, "largest_move_of_the_host_A": 0.33, "guest_Bader_charge_e": -2.5, "segregation_energy_eV": -0.57}}, {"form": "interstitial, 0.6 Å from the plane", "such_places_per_nm2": 0.93, "r²SCAN": {"nearest_site_of_the_clean_cell_A": 1.49, "guest_to_neighbours_A": {"Al": [2.13, 2.15, 2.18], "Cu": [2.21], "Ta": [2.26, 2.37, 2.64]}, "guest_Voronoi_volume_A3": 10.8, "largest_move_of_the_host_A": 0.76, "segregation_energy_eV": -0.4}}, {"form": "interstitial, 0.7 Å from the plane", "such_places_per_nm2": 0.93, "r²SCAN": {"nearest_site_of_the_clean_cell_A": 1.76, "guest_to_neighbours_A": {"Al": [2.08, 2.12, 2.12], "Ta": [2.27, 2.43, 2.49], "Cu": [2.28]}, "guest_Voronoi_volume_A3": 10.5, "largest_move_of_the_host_A": 0.4, "guest_Bader_charge_e": -2.65, "segregation_energy_eV": -0.35}}, {"form": "interstitial, 0.6 Å from the plane", "such_places_per_nm2": 0.93, "r²SCAN": {"nearest_site_of_the_clean_cell_A": 1.74, "guest_to_neighbours_A": {"Al": [2.11, 2.11, 2.12], "Ta": [2.26, 2.43, 2.45], "Cu": [2.41]}, "guest_Voronoi_volume_A3": 10.7, "largest_move_of_the_host_A": 0.44, "guest_Bader_charge_e": -2.68, "segregation_energy_eV": -0.27}}], "lowest_form": {"segregation_energy_eV": {"r²SCAN": -1.38, "PBEsol": -1.31, "RPBE": -1.1}, "agreement": "The methods agree on the sign. In r²SCAN, PBEsol and RPBE the interface binds the guest. They span 0.28 eV, or 20% of the largest."}, "cohesion": {"method": "The cell is parted between its two materials by 13 Å of vacuum, with a dipole correction, and relaxed. The change in the work of separation is the guest's energy on the faces less that in its lowest form at the interface (Rice and Wang's measure), so a positive one strengthens it and a negative one embrittles it. This is ideal brittle parting, with no plasticity, and it matters only as far as the guest gathers there. r²SCAN relaxed 12 of the potential's forms on the faces. The two materials stay joined at the cell's second interface.", "lab_check": "This sort missed its lab check, of the sign of a guest's effect on adhesion. With the guest in the lowest form that counted on either face, r²SCAN (in some cases r²SCAN+rVV10) had the right sign in 12 of 13 cases where it lowers a measured adhesion, and in 6 of 11 where it raises one (3 of 11 before we found values on oxides' faces unsound, and stopped counting them). With the guest kept on the wire's face those were 9 of 13 and 9 of 11. Most of the measurements are loose, and a bare face can be far more reactive than a real one.", "doubts": ["Some of these results are doubtful; see the notes after them."], "with_the_guest_on_the_face_of_the_wire": {"form": "added, 2.4 Å beneath the outermost plane of the face of CuAl2", "r²SCAN": {"guest_to_neighbours_A": {"Cu": [2.26, 2.3], "Al": [2.29, 2.3, 2.3, 2.31, 2.35, 2.41]}, "guest_Voronoi_volume_A3": 10.8, "largest_move_of_the_host_A": 0.33, "change_in_work_function_eV": 0.05, "segregation_energy_eV": -0.75}, "change_in_work_of_separation_eV_per_guest": {"r²SCAN": 0.62, "PBEsol": 0.52, "RPBE": 0.52}, "at_this_coverage": {"r²SCAN": {"J_m2": 0.09, "percent_of_the_clean_work": 2.3}}, "agreement": "The methods agree on the sign. In r²SCAN, PBEsol and RPBE it raises the work of this parting, which isn't the easiest. They span 0.10 eV, or 16% of the largest."}, "with_the_guest_on_the_face_of_the_other_material": {"form": "added, 1.4 Å beyond the outermost plane of the face of TaN", "r²SCAN": {"guest_to_neighbours_A": {"Ta": [2.18, 2.19, 2.19]}, "largest_move_of_the_host_A": 0.06, "guest_Bader_charge_e": -1.23, "change_in_work_function_eV": -0.03, "segregation_energy_eV": -0.96}, "change_in_work_of_separation_eV_per_guest": {"r²SCAN": 0.42, "PBEsol": 0.66, "RPBE": 0.19}, "at_this_coverage": {"r²SCAN": {"J_m2": 0.06, "percent_of_the_clean_work": 1.6}}, "agreement": "The methods agree on the sign. In r²SCAN, PBEsol and RPBE it raises the work of separation of the interface. They span 0.47 eV, or 71% of the largest."}, "notes_on_the_results": {"doubts": ["Relaxed again without the guest, the host of the form on the CuAl2 ends in another form, 0.21 eV below the clean parted cell in r²SCAN. The guest's energies there count from that host. If it takes that form only once the guest has gone, they're too high by as much.", "In r²SCAN, on the faces, the cell without the guest is magnetic, which may be an artefact.", "The clean CuAl2 parts more easily within itself, so this isn't where the joint would break, and its own atoms may also gain by staying on the other face.", "So its faces are metastable, and the value of a guest that disturbs them is unsure by up to about 0.5 eV."]}}, "structure": {"about": "The lowest form at the interface, relaxed in r²SCAN, in Å, from the guest outwards. The interface is normal to z.", "cell": [[6.001, 6.001, 0.0], [-12.001, 6.001, 0.0], [-0.606, -0.121, 23.986]], "atoms": "B 0.00 0.00 0.00; Cu -1.19 1.12 -1.27; Cu 0.23 -0.60 -2.14; Al 1.11 1.92 -0.62; Ta -0.63 -1.33 1.80; Ta 1.35 0.68 1.80; Al -1.90 -1.27 -0.58; Al 2.49 -0.38 -0.44; Al 0.62 -2.46 -0.50; Ta -1.47 1.48 1.63; N -0.29 0.32 3.21; Ta 2.16 -2.10 1.83; Al -3.50 1.08 -0.55; Al -1.13 3.50 -0.62; Cu 2.41 -1.88 -2.28; Ta -3.46 -0.50 1.74; Ta 0.51 3.48 1.73; Al 2.23 0.57 -3.28; Al -0.63 1.75 -3.58; N 0.54 -2.49 3.25; N 2.53 -0.49 3.25; Al -1.90 -1.33 -3.44; N -2.29 -1.70 3.20; N 1.73 2.32 3.20; Ta 0.14 -4.08 1.74; Cu -2.73 2.62 -2.33; Ta 4.13 -0.08 1.75; N -3.07 1.12 3.19; Cu 3.10 2.73 -1.96; N -1.10 3.10 3.18; Al 0.70 -2.67 -3.66; Ta 3.31 2.72 1.65; Cu 0.18 -0.38 -4.60; Al 3.31 -3.26 -0.47; Al -4.54 -1.46 -0.58; Ta -0.68 -1.29 4.66; Ta 1.32 0.72 4.66; Al 4.68 1.40 -0.57; Ta -1.48 1.51 4.64; Al 1.21 3.77 -3.26; Al -3.79 0.62 -3.39; Ta -4.29 2.32 1.74; Ta -2.29 4.32 1.73; Al 5.16 -1.31 -0.48; Ta 2.13 -2.09 4.68; Al -3.95 3.94 -0.60; N 3.34 -3.29 3.24; Al 4.46 -1.41 -3.31; N 4.52 1.53 3.20; Ta -3.48 -0.49 4.65; Ta 0.52 3.51 4.65; Ta 2.94 -4.89 1.77; Ta 4.94 -2.90 1.76; Al -1.78 4.68 -3.35; Cu -2.77 2.65 -4.68; N -5.08 -0.89 3.20; Cu 3.12 2.60 -4.53; Al 4.97 1.45 -3.25; Al -1.81 0.58 -5.81; N -0.29 0.32 6.10; Al 1.16 1.61 -5.81; Ta 0.13 -4.09 4.66; Ta 4.13 -0.08 4.66; Cu -5.92 -0.16 -2.05; Al 2.24 -1.34 -5.71; Cu 3.13 -3.31 -4.35; Ta 3.33 2.71 4.64; Al -6.01 1.96 -0.58; N 5.33 -1.28 3.23; Al -0.82 -2.44 -5.83; N -3.89 3.92 3.22; Ta -6.26 0.29 1.73; N 0.52 -2.48 6.11; N 2.53 -0.48 6.11; Al 2.31 -5.36 -3.29; Ta -4.27 2.31 4.65; N -2.28 -1.68 6.11; Ta -2.27 4.31 4.65; N 1.72 2.33 6.10; Cu 6.41 -0.41 -2.22; Al -0.70 3.56 -5.81; Al -4.76 3.58 -3.39; N -3.08 1.12 6.11; N -1.08 3.12 6.11; N -5.88 1.90 3.21; Al -3.79 -1.37 -5.74; Al 4.11 0.53 -5.71; Cu 0.27 -0.36 -7.06; Ta 6.93 -0.89 1.77; Al 1.17 -4.33 -5.81; Ta 2.93 -4.89 4.67; Ta 4.94 -2.89 4.67; Cu -5.82 -0.34 -4.56; Al 7.38 0.81 -0.48; Ta 1.32 0.72 7.54; Ta -0.68 -1.28 7.56; N 3.33 -3.29 6.12; Al -4.89 1.71 -5.72; N 4.52 1.52 6.10; Al -6.77 1.72 -3.39; Cu 6.27 -0.35 -4.59; Ta -6.27 0.31 4.65; Ta -1.48 1.52 7.58; Al -7.96 0.02 -0.59; N -5.08 -0.89 6.12; Cu -2.73 2.68 -7.05; N 7.33 0.72 3.23; Cu 3.15 2.53 -6.99; Al 5.19 -2.39 -5.75; Ta 2.13 -2.08 7.55; N 5.33 -1.29 6.11; N -3.87 3.91 6.11; Al -3.70 4.71 -5.72; Cu 3.20 -3.37 -6.89; Al -1.91 -1.30 -8.00; Ta -3.48 -0.48 7.58; Ta 0.52 3.52 7.58; Ta 6.93 -0.89 4.66; N -7.86 -0.08 3.21; Al -0.82 1.54 -8.35; Al 1.21 -2.45 -8.08; Ta 0.13 -4.08 7.56; Ta 4.13 -0.08 7.55; Ta -2.68 -3.28 7.55; N -5.87 1.91 6.12; Al -3.75 0.55 -7.94; Ta -4.27 2.31 7.57; Ta -2.27 4.32 7.57; N -0.28 0.32 9.00; Al 2.07 0.69 -8.82; Cu -5.85 -0.44 -6.99; Al 1.22 3.60 -8.31; Al 4.06 -1.25 -8.14; N 2.52 -0.47 8.95; Cu 6.20 -0.37 -6.95; N 0.52 -2.48 8.98; N -2.28 -1.67 9.01; Cu -0.04 -0.77 -9.42; N 1.73 2.33 9.00; Ta 2.93 -4.88 7.56; Ta 4.93 -2.89 7.59; N 7.33 0.72 6.11; N -3.07 1.11 9.04; N -1.09 3.13 9.05; Al -7.88 0.63 -5.63; Al 5.24 1.62 -8.07; Ta -6.27 0.32 7.58; N -7.87 -0.09 6.11; Al -4.81 3.60 -7.99; Al -1.56 4.33 -8.92; N 3.33 -3.27 9.02; N 4.53 1.53 8.98; Cu -3.10 2.36 -9.40; Ta 6.93 -0.89 7.56; Cu 3.48 2.82 -9.38; N -5.07 -0.89 9.04; Cu 3.14 -3.60 -9.28; N 1.31 -5.26 8.99; Ta 1.35 0.70 10.41; Ta -0.66 -1.31 10.45; N 5.32 -1.28 9.02; N -3.88 3.92 9.00; Al -6.76 1.65 -7.94; Ta -1.45 1.49 10.52; Ta 2.10 -2.05 10.42; Cu -5.61 -0.13 -9.36; N -5.88 1.92 9.03; Al -1.73 0.62 -10.94; Ta 0.56 3.50 10.52; Ta -3.45 -0.50 10.57; Al 0.43 2.35 -10.93; Ta 4.10 -0.06 10.42; Ta -2.64 -3.30 10.44; Ta 0.12 -4.08 10.50; Cu 6.42 -0.29 -9.30; Al 1.32 -2.46 -11.04; Al -1.33 -1.92 -11.18; Cu 0.90 0.02 -11.40; Ta -4.24 2.31 10.47; Ta -2.29 4.34 10.48; Al 3.37 -0.60 -11.14; Al -3.85 -1.50 -10.94; Al 8.51 0.34 -8.01; Al 5.56 -2.78 -10.02; Cu -1.90 2.99 -11.32; Cu 2.76 1.88 -11.40; Ta 2.92 -4.89 10.44; N -7.88 -0.07 9.00; Ta 4.95 -2.90 10.56; Al -4.47 1.23 -11.14; Ta -6.27 0.29 10.47; Cu -0.21 4.67 -11.31; Al 5.24 1.45 -11.04; Al 1.95 -5.16 -11.15; Cu 3.65 -3.09 -11.50; Al -4.03 4.00 -11.10; Ta 6.93 -0.87 10.44; Cu 5.86 -0.87 -11.50; Al -7.22 0.81 -11.12"}, "notes_on_the_results": {"doubts": ["The clean interface is only metastable. "]}, "run_times": ["relaxations with the learned potential PET-MAD, which propose the guest's sites, 4 runs (96 to 198 atoms): 154 to 510 s each on 16 vCPUs (AMD EPYC, Intel Xeon).", "r²SCAN relaxation, 9 runs (96 to 97 atoms): 91 to 408 s each on 8 vCPUs (AMD EPYC, Intel Xeon).", "r²SCAN single point, with a search for lower electronic states, in the DFT code, 3 runs (96 to 97 atoms): 354 to 2,136 s each on 8 vCPUs (AMD EPYC, Intel Xeon).", "PBEsol stresses of the perfect crystal, for its lattice, in the DFT code (6 atoms): 51 s on 16 vCPUs (AMD EPYC).", "PBEsol single point, with a search for lower electronic states, in the DFT code, 2 runs (96 to 97 atoms): 186 to 235 s each on 8 vCPUs (AMD EPYC, Intel Xeon).", "RPBE stresses of the perfect crystal, for its lattice, in the DFT code (6 atoms): 49 s on 16 vCPUs (AMD EPYC).", "RPBE single point, with a search for lower electronic states, in the DFT code, 2 runs (96 to 97 atoms): 235 to 252 s each on 8 vCPUs (AMD EPYC).", "r²SCAN relaxation, 10 runs (198 to 199 atoms): 341 to 739 s each on 16 vCPUs (AMD EPYC, Intel Xeon).", "r²SCAN single point, with a search for lower electronic states, in the DFT code, 6 runs (198 to 199 atoms): 1,449 to 5,755 s each on 16 vCPUs (AMD EPYC, Intel Xeon).", "r²SCAN relaxation, 26 runs (198 to 199 atoms): 19 to 55 s each on one H100.", "r²SCAN single point, with a search for lower electronic states, in the DFT code, in which at least one calculation stopped for want of memory: 314 s on 16 vCPUs (Intel Xeon).", "r²SCAN single point, with a search for lower electronic states, in the DFT code, 5 runs (198 to 199 atoms): 63 to 460 s each on one H100.", "PBEsol single point, with a search for lower electronic states, in the DFT code, 5 runs (198 to 199 atoms): 36 to 100 s each on one H100.", "PBEsol single point, with a search for lower electronic states, in the DFT code, 2 runs (198 atoms): 38 to 74 s each on one H200.", "RPBE single point, with a search for lower electronic states, in the DFT code, 5 runs (198 to 199 atoms): 40 to 228 s each on one H100.", "RPBE single point, with a search for lower electronic states, in the DFT code, 2 runs (198 atoms): 30 to 178 s each on one H200.", "r²SCAN relaxation (198 atoms): 26 s on one H200.", "r²SCAN single point, with a search for lower electronic states, in the DFT code (198 atoms): 482 s on one H200."]}